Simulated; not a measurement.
{"formula": "Hf3TiS8", "space_group": "R-3m", "property": "band gap under pressure", "method": {"name": "r²SCAN+rVV10, from cells of slightly less and more volume with the shape and atoms relaxed, at 0 K", "program": "dft", "known_error": "In our tests of r²SCAN on nine mostly stiff crystals without moments, the gap's dE/d ln V was on average 1.0 eV from the measured one and its dE/dP 7 meV per GPa, though a soft crystal's error per GPa can be many times that."}, "notes": ["Its molecules, chains or layers are only weakly bound to one another, so the modulus, and any slope per GPa, is rough.", "The slopes leave out spin–orbit coupling, which can change them."], "caution": "Some of these results are doubtful; see the notes after them.", "structure": {"cell": {"a": 7.165, "c": 17.959}, "sites": [["Hf", "9d", 0.5, 0, 0.5], ["Ti", "3b", 0, 0, 0.5], ["S", "6c", 0, 0, 0.2476], ["S", "18h", 0.1615, 0.8385, 0.579]], "relaxed_in": "r²SCAN+rVV10", "starting_structure": "a calculated one from the Alexandria database"}, "values": {"gap_slope_with_pressure_meV_per_GPa": null, "gap_slope_with_log_volume_eV": null, "least_direct_gap_slope_with_log_volume_eV": null, "hydrostatic_bulk_modulus_GPa": 28.7}, "ground_state": {"method": "r²SCAN+rVV10", "program": "dft", "energy_above_hull_meV_per_atom": 21, "band_gap_eV": 0.85, "band_gap_with_spin_orbit_eV": 0.78, "magnetic_order": "none"}, "notes_on_the_results": {"notes": ["With 2% less and more volume (steps of 0.02 in ln V), and the shape and atoms relaxed, the pressure changes by +0.64 and −0.50 GPa, which is a bulk modulus of 28.7 GPa. Each 1% of volume changes a by 0.12% and c by 0.76%.", "The r²SCAN+rVV10 gap changes by −80 meV when squeezed and by +48 meV when stretched. Those make no single slope. The squeezed side alone gives a dE/d ln V of 4.01 eV and the stretched side 2.38, and neither counts as a result.", "The least direct gap changes by −62 meV when squeezed and by +48 meV when stretched. Those make no single slope. The squeezed side alone gives a dE/d ln V of 3.11 eV and the stretched side 2.38, and neither counts as a result.", "The remaining notes are on the crystal's structure and ground state.", "The crystal's relaxation began in space group C2/m with 12 atoms in the primitive cell, and ended within 0.03 Å of the higher symmetry of space group R-3m.", "At its size, the gap in r²SCAN+rVV10 is typically 20 to 40% too narrow, by our tests, and can be under half the real one."]}, "run_times": {"this_property": ["r²SCAN+rVV10 relaxation in a fixed cell, 9 runs (12 atoms, 144 k-points): from 10 s (1 step) to 44 s (3 steps) on 16 vCPUs (AMD EPYC), summing to 3.1 min.", "r²SCAN+rVV10 single point with band energies, 3 runs (12 atoms): from 8 s (108 k-points, bands at 25 k-points) to 12 s (100 k-points, bands at 50 k-points) on 16 vCPUs (AMD EPYC), summing to 30 s.", "Together these used 58 vCPU-minutes."]}}